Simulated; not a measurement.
{"formula": "CaF2", "space_group": "Fm-3m", "property": "point defect", "of": {"defect": "Na on Ca's site"}, "method": {"name": "DD-RSH-CAM supercell at one k-point, with the atoms relaxed from where r²SCAN left them after a search in PBEsol, and corrected for its size, with r²SCAN's changes of energy in a larger supercell of 117 atoms", "program": "VASP 6.6.1, with our DFT code for the band gap and the permittivities, and pydefect 0.10.1 for the correction", "known_error": "Four deep acceptors' levels were 0.4 to 1.2 eV deeper than measured; those tests had no larger supercell and no relaxation in the hybrid."}, "notes": ["This Na has no valence electron left to give once the defect's charge is −1, so at +1 the further holes are on the host's atoms, some of which may have formed a new bond. Only the nearest neighbours are listed, so longer bonds may be left out.", "The remaining notes are on the crystal's structure and ground state.", "The gap of a halide in r²SCAN is typically 25 to 35% too narrow, by our tests."], "caution": "Some of these results are doubtful; see the notes after them.", "structure": {"cell": {"a": 5.44}, "sites": [["Ca", "4a", 0, 0, 0], ["F", "8c", 0.25, 0.25, 0.25]], "relaxed_in": "r²SCAN", "starting_structure": "a measured one from the Crystallography Open Database"}, "values": {"host_band_gap_eV": 13.34, "stable_charges": [2, 1, 0, -1], "further_charges_may_be_stable": true, "transition_levels": [{"charges": "+2/+1", "above_valence_band_eV": 2.93, "below_conduction_band_eV": 10.41}, {"charges": "+1/0", "above_valence_band_eV": 2.97, "below_conduction_band_eV": 10.37}, {"charges": "0/-1", "above_valence_band_eV": 3.85, "below_conduction_band_eV": 9.49}], "capture_of_a_carrier": {"charge_before": 0, "captures": "electron", "zero_phonon_line_eV": 9.49, "relaxation_energy_eV": 3.87, "mean_phonon_energy_meV": 60, "huang_rhys_factor": 64.5, "classical_barrier_to_nonradiative_capture_eV": 2.04, "emission_peak_if_radiative_eV": 5.62, "emission_width_at_300_K_eV": 1.25}}, "ground_state": {"method": "r²SCAN", "program": "our DFT code", "energy_above_hull_meV_per_atom": 0, "magnetic_order": "none"}, "notes_on_the_results": {"notes": ["Charges from +3 to −1 were calculated, in a supercell of 60 atoms whose images lie 10.2 Å apart. There, at one mean-value k-point, away from Γ, VASP relaxed 14 defect structures with PBEsol, and then, with r²SCAN, the best at each charge that the defect held. A relaxation stops, often at its first step in the second functional, once it is predicted to gain under 4 meV more in the first or 8 meV in the second, and that gain is counted. One that runs out of steps may have up to 50 meV left. The size correction (after Kumagai and Oba) uses a static permittivity of 7.2.", "VASP then relaxed the perfect cell and five of the defect's structures in DD-RSH-CAM, on the same lattice. The perfect cell's atoms moved by up to 0.01 Å, which gained 0.00 eV, and the defect's structures were given the same moves beforehand. The valence-band top is the perfect cell's highest level, moved by r²SCAN's step from its k-point to the true top, and the gap of 13.3 eV is DD-RSH-CAM's by our DFT code. DD-RSH-CAM's share of exact exchange falls from 100% at short range to 46% at long range, which is the inverse of the crystal's electronic permittivity, and is half way between at 0.3 Å.", "With r²SCAN, VASP also relaxed the states that are stable or nearly so in a larger supercell, of 117 atoms whose images lie 12.8 Å apart, and corrected them likewise. That changed their energies by +0.02 eV at 0 and +0.04 eV at −1. DD-RSH-CAM wasn't run in that cell, and its energies at those charges are given the same changes.", "As the Fermi level rises through the gap, the defect's charge goes from +2 to +1, then 0, then −1. (+2/+1) lies 2.93 eV above the valence-band top and 10.41 eV below the conduction-band bottom. (+1/0) lies 2.97 eV above the valence-band top and 10.37 eV below the conduction-band bottom. (0/−1) lies 3.85 eV above the valence-band top and 9.49 eV below the conduction-band bottom.", "Counting from the valence-band top, the study from r²SCAN's energies, in HSE06's gap of 9.4 eV, has (0/−1) at 2.61 eV. That puts (0/−1) 6.84 eV below HSE06's conduction-band bottom. That study's energy at a charge of 0 isn't plain r²SCAN's, whose self-interaction tends to spread a carrier. The trapped hole's energy is taken from its orbital, as calculated in the same structure without that carrier.", "At a charge of −1, it has 8 F at 2.45 Å, where Ca had 8 F at 2.35 Å. At a charge of 0, with one unpaired electron and 99% of the atoms' spin on two F, it has 8 F at 2.26 to 2.49 Å, where Ca had 8 F at 2.35 Å, and lies 0.3 Å off the site. At a charge of +1, it has 7 F at 2.15 to 2.53 Å, where Ca had 8 F at 2.35 Å, and lies 0.5 Å off the site, and one F atom has moved 1.4 Å off its site. At a charge of +2, with one unpaired electron and 88% of the atoms' spin on four F, it has 7 F at 2.17 to 2.63 Å, where Ca had 8 F at 2.35 Å, and lies 0.4 Å off the site, and one F atom has moved 1.3 Å off its site.", "The defect's own relaxation in DD-RSH-CAM gained 1.72 eV at +2, 2.48 eV at +1, 0.08 eV at 0 and 0.01 eV at −1. With self-interaction taken out, the study in r²SCAN traps a hole 2.61 eV from the valence-band top, at a charge of 0. Methods can differ by half an eV or more on such a carrier, even on one structure.", "At a charge of 0 the defect can capture an electron from the conduction-band bottom, which frees 9.49 eV. The atoms then move, by 4.4 amu^½ Å in mass-weighted distance, and give 3.87 eV to phonons, so the emission peaks at 5.62 eV. Of that relaxation, 0.73 eV is the correction for the cell's size, mostly for the ions' polarisation beyond it. The motion and its forces are only those within the cell. By the forces that set off that motion, the phonons' mean energy is 60 meV, and so the Huang–Rhys factor is 65. That makes the band 1.13 eV wide at half its height in the cold, and 1.25 eV at 300 K. The two states' parabolas cross 2.0 eV up, which is the classical barrier to capture without light. Any error in DD-RSH-CAM's gap passes into these energies. Stiff modes rule the phonons' mean energy, so the Huang–Rhys factor is a lower bound. This hybrid's light wasn't checked against measurement.", "No starting structure put a second hole into the first one's distortion, so a state with two may lie lower than any here, which would deepen its level or add one.", "The charge +1 is stable by only 0.02 eV, which is within this method's error, so it may not be stable at all. In the study in r²SCAN, the last hole at a charge of +1 is bound hardly more deeply, if at all, than one that traps itself in the perfect crystal, which gains 1.76 eV with its self-interaction avoided. So it may belong or pass to the host, and that charge may not be stable. In our tests on seven alkali halides, DD-RSH-CAM's gap was within 0.45 eV of the measured one in five, and 0.8 and 1.3 eV too wide in the two fluorides. So this gap may be too wide, and levels may lie nearer one edge or both than is given.", "The remaining notes are on the crystal's structure and ground state.", "Only estimates put some other structures of this formula higher, so one may still be lower. They rest partly on a stored DFT result in our DFT code's r²SCAN+rVV10, shifted by a fit to the scale of our DFT code's r²SCAN, and partly on a structure that a learned potential relaxed, and DFT didn't."]}, "run_times": {"this_property": ["Our DFT code, r²SCAN DFPT permittivity and Born charges with their ground state (3 atoms, 6×6×6 k-mesh, 6×6×6 k-mesh for the density and further k-points of its own for the field's response): 4 s on 4 vCPUs (Intel Xeon 6975P-C).", "Our DFT code, RPA@r²SCAN dielectric matrix at one q-point with its ground state (3 atoms, 2×2×2 k-mesh, 361 empty bands, 150 eV screening cutoff): 2 s on 4 vCPUs (AMD EPYC).", "Our DFT code, DD-RSH-CAM single point (3 atoms, 5×5×5 k-mesh): 4 s on 16 vCPUs (AMD EPYC).", "Our DFT code, DD-RSH-CAM's screened stand-in single point with band energies (3 atoms, 5×5×5 k-mesh, bands at 3 k-points): 4 s on 16 vCPUs (AMD EPYC).", "Our DFT code, r²SCAN single point (3 atoms, 6×6×6 k-mesh): 3 s on 4 vCPUs (AMD EPYC).", "Our DFT code, HSE06 single point with band energies (3 atoms, 5×5×5 k-mesh, bands at 3 k-points): 5 s on 16 vCPUs (AMD EPYC).", "Our DFT code, r²SCAN single point with band energies (3 atoms, 432 k-points, bands at 4 k-points): 3 s on 4 vCPUs (AMD EPYC).", "Our DFT code, r²SCAN DFPT Γ-point phonons, permittivity and Born charges with their ground state (3 atoms, 6×6×6 k-mesh, 6×6×6 k-mesh for the density and further k-points of its own for the field's response): 6 s on 4 vCPUs (AMD EPYC).", "pydefect, finite-size charge corrections, 27 runs: 2 to 4 s each on 4 vCPUs, summing to 60 s.", "Its runs, timed or not, include those on the perfect crystal, and the semilocal search for the defect's structures."]}}